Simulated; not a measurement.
{"formula": "Ni2PdTe6", "space_group": "P-31m", "property": "one free layer's structure and bands, and the energy to peel it off the crystal", "method": {"name": "r²SCAN+rVV10", "program": "dft", "known_error": "In our tests its exfoliation energies lay within the wide scatter of measurements for three crystals and 35% under the one measurement for a fourth, and of gapless layers only graphene has been compared, whose work function it put 0.3 eV too low."}, "notes": ["Energies are for each Å² that the layer has in the crystal.", "The layer's values leave out spin–orbit coupling.", "The shortest contact between the crystal's layers is Te–Te.", "The layer was relaxed with about 14 Å of vacuum between its images, keeping its symmetry, and wasn't tested for distortions or unstable vibrations. Its cell is converged to about 0.3% by its stress, with any steps made between relaxations in fixed cells.", "The space group and the ground state are the bulk crystal's, as are the sizes of the errors in the later notes, though their warnings about the method hold for the layer too."], "caution": "Some of these results are doubtful; see the notes after them.", "values": {"exfoliation_energy_meV_per_Å2": 36.3, "exfoliation_energy_meV_per_atom": 161, "exfoliation_energy_from_a_better_stacking_meV_per_Å2": 36.7, "layer_band_gap_eV": 0.0, "layer_states_at_fermi_level_per_eV_per_atom": 0.5, "layer_work_function_eV": 4.58, "layer_magnetic_order": "none", "layer_thickness_between_outermost_nuclei_Å": 2.76, "layer_strain_when_freed_percent": -2.8, "layer_spacing_in_the_crystal_Å": 5.24, "shortest_contact_between_layers_Å": 3.34}, "structure": {"free_layer": {"layer_group_in_its_standard_setting": "p-31m", "cell": {"a": 6.603, "b": 6.603, "gamma": 120.0}, "columns": ["element", "x", "y", "height_Å"], "atoms": [["Ni", 0.3333, 0.6667, 0.0], ["Ni", 0.6667, 0.3333, 0.0], ["Pd", 0.0, 0.0, 0.0], ["Te", 0.0, 0.3486, -1.378], ["Te", 0.3486, 0.0, -1.378], ["Te", 0.6514, 0.6514, -1.378], ["Te", 0.0, 0.6514, 1.378], ["Te", 0.3486, 0.3486, 1.378], ["Te", 0.6514, 0.0, 1.378]], "relaxed_in": "r²SCAN+rVV10"}, "bulk_crystal": {"cell": {"a": 6.795, "c": 5.241}, "sites": [["Ni", "2c", "1/3", "2/3", 0], ["Pd", "1a", 0, 0, 0], ["Te", "6k", 0.3462, 0, 0.2519]], "relaxed_in": "r²SCAN+rVV10", "starting_structure": "a calculated one from the Alexandria database"}}, "ground_state": {"method": "r²SCAN+rVV10", "program": "dft", "energy_above_hull_meV_per_atom": 4, "magnetic_order": "none"}, "notes_on_the_results": {"notes": ["By an estimate from runs of rigid layers, the crystal would gain 0.4 meV/Å² by sliding its layers to another stacking."]}, "run_times": {"this_property": ["r²SCAN+rVV10 single point, 9 runs (9 atoms): from 10 s to 38 s (both of those: 832 k-points) on 16 vCPUs (AMD EPYC), summing to 3.1 min.", "r²SCAN+rVV10 single point, 2 runs (9 atoms, cell with vacuum): 17 s (81 k-points) and 19 s (64 k-points) on 4 vCPUs (AMD EPYC).", "r²SCAN+rVV10 relaxation in a fixed cell, 6 runs (9 atoms, 64 k-points, cell with vacuum): from 6 s to 13 s (both of those: 5 steps) on 16 vCPUs (AMD EPYC), summing to 62 s.", "r²SCAN+rVV10 single point with band energies (9 atoms, 81 k-points, bands at 50 k-points, cell with vacuum): 17 s on 16 vCPUs (AMD EPYC).", "Together these used 73 vCPU-minutes."]}}